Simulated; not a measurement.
{"formula": "La2Mg3Ag", "space_group": "Pmm2", "property": "plasma frequency and Fermi velocity", "method": {"name": "r²SCAN", "program": "The DFT code and BoltzTraP2 26.3.1", "known_error": "In our tests on 28 metals, its plasma frequencies missed the measured ones by 13% in the median and were mostly too high, most of all in the magnets Fe and FeSn, at 1.7 and 2.6 times the measured."}, "notes": ["BoltzTraP2 interpolated the bands from 1470 irreducible k-points. The sums over the Fermi surface are at 300 K, without spin–orbit coupling. The plasma frequency is Drude's, unscreened. All electrons are taken to have one mean free path λ, which isn't calculated. Correlations that make electrons heavier are left out."], "values": {"plasma_frequency_eV": 2.94, "rms_fermi_velocity_1e5_m_per_s": 3.51, "resistivity_times_mean_free_path_1e-16_ohm_m2": 21.9, "lowest_plasma_frequency_eV": 2.25, "highest_plasma_frequency_eV": 3.84, "resistivity_times_mean_free_path_along_best_axis_1e-16_ohm_m2": 13.8, "resistivity_times_mean_free_path_along_worst_axis_1e-16_ohm_m2": 33.6}, "structure": {"cell": {"a": 3.423, "b": 5.234, "c": 9.06}, "sites": [["La", "1a", 0, 0, 0], ["La", "1b", 0, 0.5, 0.4728], ["Mg", "1c", 0.5, 0, 0.3196], ["Mg", "1c", 0.5, 0, 0.656], ["Mg", "1d", 0.5, 0.5, 0.8238], ["Ag", "1d", 0.5, 0.5, 0.1511]], "relaxed_in": "r²SCAN", "starting_structure": "a calculated one from the Alexandria database"}, "ground_state": {"method": "r²SCAN", "program": "dft", "energy_above_hull_meV_per_atom": 64, "magnetic_order": "none"}, "notes_on_the_results": {"notes": ["The plasma frequency is 3.84 eV along a, 2.46 along b and 2.25 along c, with a root mean square of 2.94. On their own k-mesh, these sums have 0.72 states per eV and atom at the Fermi level.", "The resistivity times λ is 13.8 × 10⁻¹⁶ Ω m² along a, 28.7 along b and 33.6 along c, with a harmonic mean of 21.9."]}, "run_times": {"this_property": ["r²SCAN single point with band energies (6 atoms, 288 k-points, bands at 92 k-points): 21 s on 4 vCPUs (AMD EPYC).", "r²SCAN single point with band energies, 6 runs (6 atoms, 288 k-points): from 14 s (bands at 560 k-points) to 32 s (bands at 1,470 k-points) on 16 vCPUs (AMD EPYC), summing to 1.8 min.", "BoltzTraP2, band interpolation and Boltzmann transport, 4 runs (6 atoms, 7 bands): from 3 s (92 irreducible k-points) to 15 s (1,470 irreducible k-points) on 4 vCPUs (AMD EPYC), summing to 28 s.", "Together these used 33 vCPU-minutes."]}}